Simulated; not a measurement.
{"formula": "Be(H2PO2)2", "space_group": "P4_12_12", "property": "point defect", "of": {"defect": "interstitial H"}, "method": {"name": "r²SCAN+rVV10 supercell at one k-point, searched from several starting structures in PBEsol, corrected for its size, and set against HSE06's band edges", "program": "VASP 6.6.1, with our DFT code for the band edges and the permittivity, and pydefect 0.10.1 for the correction", "known_error": "Hydrogen's levels were 0.07 eV from measured ones on average in eight semiconductors, though in wide gaps it came out deep where a shallow state is also seen; formation energies were 0.5 eV off for Schottky and Frenkel pairs, nearly all in halides, and a like calculation of neutral oxygen vacancies was 0.8 eV off."}, "notes": ["Charges from +1 to −1 were calculated, in a supercell of 176 atoms whose images lie 10.0 Å apart. There, at one mean-value k-point, away from Γ, VASP relaxed 13 defect structures with PBEsol, and then, with r²SCAN+rVV10, the best at each charge that the defect held. A relaxation stops, often at its first step in the second functional, once it is predicted to gain under 4 meV more in the first or 8 meV in the second, and that gain is counted. One that runs out of steps may have up to 50 meV left. The size correction (after Kumagai and Oba) uses a static permittivity of 3.9 to 4.2 by axis.", "Only its likeliest places were calculated, so a lower one may have been missed. Only the nearest neighbours are listed, so longer bonds may be left out. HSE06 often makes so wide a gap too narrow, by a few tenths of an eV or, in the widest, by over 2 eV, so levels may lie further from one edge or both than is given, and one just inside the true gap may be missed. The edges' error also passes into the formation energies of charged states, and of those with a shallow or localised carrier.", "The remaining notes are on the crystal's structure and ground state.", "The gap in r²SCAN+rVV10 is typically 20 to 30% too narrow, by our tests."], "caution": "Some of these results are doubtful; see the notes after them.", "structure": {"cell": {"a": 4.998, "c": 19.024}, "sites": [["Be", "4a", 0.01, 0.01, 0], ["H", "8b", 0.0075, 0.1623, 0.1851], ["H", "8b", 0.018, 0.4378, 0.3543], ["P", "8b", 0.0036, 0.4411, 0.1752], ["O", "8b", 0.0565, 0.2197, 0.9362], ["O", "8b", 0.0617, 0.7113, 0.9715]], "relaxed_in": "r²SCAN+rVV10", "starting_structure": "a measured one from the Crystallography Open Database"}, "values": {"host_band_gap_eV": 7.52, "stable_charges": [1, 0, -1], "transition_levels": [{"charges": "+1/0", "above_valence_band_eV": 4.1, "below_conduction_band_eV": 3.42}, {"charges": "0/-1", "above_valence_band_eV": 4.34, "below_conduction_band_eV": 3.17}], "formation_energy_with_fermi_level_at_valence_band_top_eV": {"+1": -2.19, "0": 1.91, "-1": 6.26}, "formation_energy_with_fermi_level_in_mid_gap_eV": 1.57, "growth_for_these_energies": {"chemical_potentials_from_elements_at_0_K_eV": {"H": -0.04}, "in_equilibrium_with": ["the phases into which the crystal would decompose, in its place", "solid PH₃ from our own calculations", "solid P₁₅H (structure by analogy)"]}, "unpaired_electrons": {"+1": 0, "0": 1, "-1": 0}, "capture_of_a_carrier": {"charge_before": -1, "captures": "hole", "zero_phonon_line_eV": 4.35, "relaxation_energy_eV": 1.18, "mean_phonon_energy_meV": 115, "huang_rhys_factor": null, "classical_barrier_to_nonradiative_capture_eV": 2.12, "emission_peak_if_radiative_eV": 3.16, "emission_width_at_300_K_eV": 0.88}}, "ground_state": {"method": "r²SCAN+rVV10", "program": "our DFT code", "energy_above_hull_meV_per_atom": 32, "magnetic_order": "none"}, "notes_on_the_results": {"notes": ["Aligned by the mean electrostatic potential, HSE06's valence-band top lies 0.71 eV below r²SCAN+rVV10's, and its conduction-band bottom 0.39 eV above r²SCAN+rVV10's, whose gap is 6.42 eV with the supercell's settings. Unless it is said below, a deep level stays put while those edges move, so its depth changes by that edge's shift.", "At a charge of −1, it has 1 H at 0.79 Å, and one H atom has moved 1.0 Å away from it. At a charge of 0, with one unpaired electron and 80% of the atoms' spin on one P and two O, it has 1 H at 0.78 Å. At a charge of +1, it has 1 O at 1.03 Å, and one H atom has moved 1.1 Å off its site.", "By these energies the crystal can't form from H₂ and O₂ at 1000 K and 1 bar (−0.71 eV for H and −1.10 eV for O), so, of the growths that its competing phases allow, the one that needs the least of those gases is taken, whether or not it is the best. These energies put the crystal 32 meV per atom above its competing phases of other formulas, so it is taken as level with them, which narrows the chemical potentials' range or fixes them. From H₂ gas at 1000 K and 1 bar, whatever else that would form, H⁺ costs −1.51 eV with the Fermi level at the valence-band top.", "At a charge of −1 the defect can capture a hole from the valence-band top, which frees 4.35 eV. The atoms then move, by 4.2 amu^½ Å in mass-weighted distance, and give 1.18 eV to phonons, so the emission peaks at 3.16 eV. Of that relaxation, 0.17 eV is the correction for the cell's size, mostly for the ions' polarisation beyond it. The motion and its forces are only those within the cell. By the forces that set off that motion, the phonons' mean energy is 115 meV, and so the Huang–Rhys factor is 10. That makes the band 0.87 eV wide at half its height in the cold, and 0.88 eV at 300 K. The two states' parabolas cross 2.1 eV up, which is the classical barrier to capture without light. Any error in HSE06's gap passes into these energies. Stiff modes rule the phonons' mean energy, and far softer ones the atoms' motion, so that Huang–Rhys factor can't be trusted. The hole is taken from its band's edge, though by this method it first traps itself in this crystal, by 1.41 eV, which would lower the zero-phonon line by as much. In our tests in GaN, this method's emission peaks were 0.15 to 0.9 eV too low.", "Steam and hydrogen's other gaseous compounds are counted only as solids at 0 K, so in a crystal that hydrogen reduces easily the true formation energy is higher. With the Fermi level less than 2.19 eV above the valence-band top, or less than 1.26 eV below the conduction-band bottom, its energy is below zero, so it would form until it had pushed the Fermi level back.", "The remaining notes are on the crystal's structure and ground state.", "Its volume ends 6% smaller than in the measured structure from which it began. The calculation leaves out thermal and zero-point expansion."]}, "run_times": {"this_property": ["Our DFT code, r²SCAN single point (44 atoms, 32 k-points): 18 s on 4 vCPUs (AMD EPYC).", "Our DFT code, r²SCAN single point (44 atoms, 98 k-points): 16 s on 16 vCPUs (AMD EPYC).", "Our DFT code, r²SCAN single point with band energies (44 atoms, 32 k-points, bands at 26 k-points): 21 s on 16 vCPUs (AMD EPYC).", "Our DFT code, r²SCAN single point with band energies (44 atoms, 32 k-points, bands at 3 k-points): 21 s on 4 vCPUs (AMD EPYC).", "Our DFT code, HSE06 single point (44 atoms, 16 k-points): 65 s on 16 vCPUs (Intel Xeon).", "Our DFT code, r²SCAN single point with band energies (44 atoms, 36 k-points, bands at 4 k-points): 23 s on 4 vCPUs (Intel Xeon).", "Our DFT code, r²SCAN DFPT Γ-point phonons, permittivity and Born charges with their ground state (44 atoms, 32 k-points, further k-points of its own for the field's response): 2.6 min on 16 vCPUs (Intel Xeon).", "pydefect, finite-size charge corrections, 15 runs: 2 to 4 s each on 4 vCPUs, summing to 38 s.", "Its runs, timed or not, include those on the perfect crystal, and any on an element, but not those behind its hull of competing phases."]}}